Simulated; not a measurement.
{"formula": "C6H8Ag2N4O6S", "space_group": "P-1", "property": "orbital make-up of the electronic states", "method": {"name": "r²SCAN+rVV10, with Löwdin's projections of the states", "program": "our DFT code", "known_error": "In our tests on 61 crystals, our DFT code and VASP agreed within 0.05 eV on a centre and 1 point on a share nine times in ten, but another choice of orbitals often changes a share by 10 to 60% of itself, and typically moves a centre by 0.1 eV, or by 0.3 for an early metal's d and 0.7 for a metal's p."}, "notes": ["Our DFT code projects the states on free atoms' orbitals, made orthogonal by Löwdin's method, and our own script averages over energy, so counts and shares are approximate.", "A shell's centre is the mean energy of the middle 80% of its filled states, over all its element's atoms, and its marks are the means around their 10% and 90% points. Its count includes its share of the bonds, so a formally empty shell has one too.", "What a shell has below the lowest energy that is counted, as in the 2s bands of N, O and F, is left out, so its count can be short.", "Energies are from the valence-band top, and states are counted down to −12 eV. A shell may have gaps between its marks, so its centre is a mean and needn't be a level. Weight in a distant band can pull a mark far out, and the centre too.", "The shares of the highest filled and the lowest empty state are means over any states that are degenerate with them. Those within 0.3 eV can differ, since a flatter band nearby can outweigh that state.", "The rest of the states lies in shells that aren't named, such as most elements' outer s, or in no orbital, as between the atoms. Most metals' empty p shells aren't projected on, so their neighbours' counts and shares take in part of that weight.", "The remaining notes are on the crystal's structure and ground state.", "r²SCAN+rVV10 puts Cu's and Ag's filled d levels too high, so such a compound's gap is typically 0.6 to 1.1 eV too narrow, and can close."], "structure": {"cell": {"a": 8.092, "b": 8.686, "c": 8.888, "alpha": 87.03, "beta": 74.15, "gamma": 66.77}, "sites": [["Ag", "2i", 0.0693, 0.205, 0.4467], ["Ag", "2i", 0.2628, 0.4594, 0.3817], ["C", "2i", 0.1247, 0.1968, 0.792], ["C", "2i", 0.1408, 0.1877, 0.0696], ["C", "2i", 0.1647, 0.2518, 0.9192], ["C", "2i", 0.2239, 0.3837, 0.8973], ["C", "2i", 0.2399, 0.4529, 0.7496], ["C", "2i", 0.2583, 0.4423, 0.026], ["O", "2i", 0.1174, 0.9404, 0.3293], ["O", "2i", 0.235, 0.8119, 0.9276], ["O", "2i", 0.2798, 0.7041, 0.4673], ["O", "2i", 0.3804, 0.699, 0.1833], ["O", "2i", 0.4315, 0.8855, 0.3454], ["O", "2i", 0.4783, 0.8416, 0.6512], ["N", "2i", 0.1375, 0.2697, 0.6588], ["N", "2i", 0.1682, 0.252, 0.1862], ["N", "2i", 0.1953, 0.3991, 0.6377], ["N", "2i", 0.2279, 0.3809, 0.1636], ["H", "2i", 0.0758, 0.0963, 0.8], ["H", "2i", 0.0954, 0.0853, 0.0952], ["H", "2i", 0.298, 0.7873, 0.0105], ["H", "2i", 0.2858, 0.5555, 0.7234], ["H", "2i", 0.306, 0.5436, 1.0168], ["H", "2i", 0.3248, 0.8207, 0.8319], ["H", "2i", 0.4473, 0.8532, 0.5511], ["H", "2i", 0.4764, 0.0704, 0.3426], ["S", "2i", 0.3021, 0.8086, 0.3293]], "relaxed_in": "r²SCAN+rVV10", "starting_structure": "a measured one from the Crystallography Open Database"}, "values": {"filled_shells": {"Ag 4d": {"electrons_per_atom": 9.9, "centre_eV": -1.83, "lower_mark_eV": -3.7, "upper_mark_eV": -0.5}, "C 2p": {"electrons_per_atom": 2.4, "centre_eV": -6.28, "lower_mark_eV": -9.7, "upper_mark_eV": -2.9}, "O 2p": {"electrons_per_atom": 5.0, "centre_eV": -3.66, "lower_mark_eV": -7.6, "upper_mark_eV": -0.9}, "N 2p": {"electrons_per_atom": 3.0, "centre_eV": -5.08, "lower_mark_eV": -8.7, "upper_mark_eV": -1.7}, "H 1s": {"electrons_per_atom": 0.5, "centre_eV": -7.12, "lower_mark_eV": -9.2, "upper_mark_eV": -4.1}, "S 3p": {"electrons_per_atom": 1.2, "centre_eV": -6.55, "lower_mark_eV": -7.4, "upper_mark_eV": -4.3}}, "shares_within_0.3_eV_of_the_valence_band_top_percent": {"Ag 4d": 51, "O 2p": 22, "N 2p": 15, "C 2p": 3, "the rest": 9}, "shares_within_0.3_eV_of_the_conduction_band_bottom_percent": {"C 2p": 50, "N 2p": 44, "Ag 4d": 2, "O 2p": 1, "the rest": 3}, "shares_of_the_highest_filled_state_percent": {"Ag 4d": 51, "N 2p": 20, "O 2p": 14, "C 2p": 4, "the rest": 12}, "shares_of_the_lowest_empty_state_percent": {"N 2p": 57, "C 2p": 36, "O 2p": 2, "Ag 4d": 1, "the rest": 4}}, "ground_state": {"method": "r²SCAN+rVV10", "program": "our DFT code", "energy_above_hull_meV_per_atom": 294, "magnetic_order": "none"}, "notes_on_the_results": {"notes": ["The remaining notes are on the crystal's structure and ground state.", "Its volume ends 6% smaller than in the measured structure from which it began. The calculation leaves out thermal and zero-point expansion."]}, "run_times": {"this_property": ["Our DFT code, r²SCAN+rVV10 single point with density of states (54 atoms, 48 k-points, 392-point k-mesh for the density of states): 2.4 min on 16 vCPUs (AMD EPYC)."]}}